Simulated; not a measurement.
{"defect": "interstitial H", "place": "5.4 Å into the amorphous Si₃N₄ from interface 1, Si(111) under Si₃N₄", "stack": "Si₃N₄ on Si(111)", "series": ["interstitial H in a stack of Si₃N₄ on Si(111), by its depth at interface 2, Si(111) under Si₃N₄"], "model": "The clean cell has 280 atoms and is 11.5 × 13.3 Å in the plane. It repeats 15 Å of Si and 12 Å of amorphous Si₃N₄, with no vacuum. In the plane the Si has r²SCAN's lattice constant (a = 5.444 Å). The film is one small network of about 2.8 g/cm³, which stands in for the glass. 15% of its atoms are H, which its band edges and permittivity leave out. The channel's atoms with one, two and three bonds to N number 11, 0 and 0 at interface 1, and 11, 0 and 0 at interface 2. The cell has one twofold N atom and one fourfold N atom. The cell is one of 48 networks that were annealed by switching bonds under a model of springs, with 25 H atoms on chosen sorts of site. The learned potential PET-MAD relaxed the lowest, and r²SCAN chose among eight for a low energy, a clean gap, a small field in the channel and a usual density. The cell was aged until 47 anneals and pushes with PET-MAD proposed nothing that r²SCAN put 0.01 eV lower. r²SCAN then relaxed its atoms and its period. A real interface has many local structures, and this is only one.", "method": "Plane-wave PAW DFT in our DFT code, with waves that fade out about a cutoff of 510 eV and end at 561, the one k-point (¼, ¼, ¼) and 0.01 eV of Gaussian smearing. The meta-GGA r²SCAN and the screened hybrid HSE06 each relaxed all the atoms, at a fixed lattice. The learned potential PET-MAD, which knows no charge, relaxed 70 starts near this site and proposed 22 forms. Rough neutral single points, and then the relaxed states' orbitals, suggested which charges could be stable with the Fermi level between about -1.5 and 2.7 eV on HSE06's scale below. No charge past ±4 was tried, nor past ±2 in a cell that differs from the clean one only by an O atom or an added H. r²SCAN relaxed the likeliest forms, and some that were built by rule, with the charge +1, 0 or −1. In each charge that it held, it also relaxed any new form among the lowest two that another learned potential found from those forms and 32 or more distortions. That search had two rounds, whose starts and forms are counted together, repeats included. The second had more and other distortions, and handed up to twice as many forms to r²SCAN. HSE06 relaxed the lowest of them and further starts, with the charge +1 or −1. Each charge's lowest state was then solved again, in every functional, with a free spin and a search for lower electronic states. A charge counts only if it stays at the defect. Its periodic images are removed by this study's own solution of Komsa and Pasquarello's model, with a Gaussian charge and a fitted dipole between layers of calculated permittivity, lined up at the far atoms. As a check, HSE06 relaxed each state again in a cell of twice the area, without that search. A layer's band edges are calculated apart, in the same functional on a k-mesh, and lined up by the potential at its inner atoms. They are the bulk material's, and lack a thin layer's confinement, though a monolayer's are those of the lone sheet. A crystal's have r²SCAN's shift from spin–orbit coupling, which nothing else has, and a glass's lie in the tails of its bands. No energy has vibrations or temperature.", "known_errors": "Against 10 measured levels of dangling bonds at Si and SiC under SiO₂, HSE06 was 0.58 eV off on average (28% of the gap). That failed our check, as it did no better between like cases than predicting no change. On Si its +1/0 levels were on average 0.31 eV too low (28%), and its 0/−1 levels 0.13 eV too high (12%). On SiC those of a C adatom over a second-layer C, which may not be the measured centre, were 2.01 eV too high (62%). Against 46 measured levels of main-group defects in bulk crystals, placed in the middle of such stacks' channels, HSE06 gave a value for 43, and was 0.13 eV off on average (7% of the gap). That missed our marks, but beat predicting no change between like cases. Against 24 measured levels of transition metals placed likewise, HSE06 was 0.18 eV off on average (13% of the gap). That passed our check. Against 9 measured levels in insulators, which are less surely assigned, HSE06 gave a value for 7, and was 0.54 eV off on average (8% of the insulator's calculated gap), mostly too low. That missed our marks, but beat predicting no change between like cases. Against 36 measured valence offsets at insulators, HSE06 was 0.73 eV off on average (36% of their size), mostly too low. That missed our marks, but beat predicting no change between like cases. HSE06's isotropic hyperfine couplings were a median of 22% from 9 measured ones. That missed our marks, but beat predicting no change between like cases. This stack's HSE06 barrier for holes from Si into amorphous Si₃N₄, as a mean over its interfaces, is 0.50 eV (26%) under the median of 5 laboratories' measurements. This stack's HSE06 barrier for electrons from the valence edge of Si into amorphous Si₃N₄, as a mean over its interfaces, is 0.13 eV (4%) under one laboratory's measurement. At the nitride's K centre (a dangling bond on Si with three N behind it), HSE06 had the neutral's spin on that Si, as measured, at 6 of 6 sites, and the measured negative U at 2 of 6 sites (with no value at 1). The mean of its two levels was 1.22 eV too low (27% of the gap). This is no independent check. A 4×4 k-mesh moved r²SCAN's formation energies of seven defects by up to 0.03 eV (about 1%) in a stack on Si that is 12 Å wide, and a Si vacancy's by 0.18 eV (about 5%) in one of 11 Å. The search for forms had one round unless the method says two, and it can miss a lower one, above all in a glass. After one round, a harder search put some charge over 0.1 eV lower in r²SCAN in 18 of 70 random defects, by 0.55 eV on average (19% of those formation energies) and up to 1.3. After two, a third round did so in 8 of 50 others, by 0.47 eV on average (23% of those formation energies) and up to 1.0. A state with fewer than two unpaired electrons had our DFT code's light search for lower electronic states, and its standard one lowered none of 180 such states. In 139 defects, VASP's r²SCAN levels on the same structures differed by 0.02 eV on average (0.8% of the first layer's HSE06 gap).", "notes": ["The defect may have further levels in its own layer's wider gap, since a charge whose orbital lies in the bands of Si can't be kept on it here.", "In charge −1 it lies 3.0 Å into the amorphous Si₃N₄ from interface 2, Si(111) under Si₃N₄."], "conventions": "Edges, levels and orbitals count from each functional's own valence edge of Si, where that layer comes nearest to the defect. A formation energy has the Fermi level there, and exchanges atoms with H₂ molecules. Atoms keep their numbers in the clean stack. The near atoms' places count from the defect's centre, with z across the layers. Each is at its periodic image nearest that, so a bond may cross the cell's edge. An IAO charge is an atom's charge in our DFT code's intrinsic atomic orbitals. A distortion includes any shift of whole layers against each other, which so small a cell can exaggerate.", "band_edges_eV": {"HSE06": {"Si": {"valence": 0.0, "conduction": 1.13}, "amorphous Si₃N₄": {"valence": -1.46, "conduction": 2.98}}, "HISS": {"Si": {"valence": 0.0, "conduction": 1.41}, "amorphous Si₃N₄": {"valence": -1.75, "conduction": 3.52}}, "TASK": {"Si": {"valence": 0.0, "conduction": 1.0}, "amorphous Si₃N₄": {"valence": -1.35, "conduction": 3.16}}, "r²SCAN": {"Si": {"valence": 0.0, "conduction": 0.76}, "amorphous Si₃N₄": {"valence": -1.12, "conduction": 2.43}}, "G₀W₀ from HSE06, in the bulk crystal, on HSE06's scale, with no like correction to the defect's levels": {"known_error": "G₀W₀'s edges aren't shown to be better than the hybrids'. It has no vertex terms or vibrations, its gap of Si is 1.41 eV, or 26% over the 1.12 measured at room temperature, and a start from r²SCAN made seven crystals' gaps 6 to 15% narrower.", "Si": {"valence": -0.55, "conduction": 0.86}}}, "lowest held charges as the Fermi level rises through the gap of Si": {"HSE06": ["+1", "−1"], "HISS": ["+1", "−1"], "TASK": ["+1", "−1"], "r²SCAN": ["+1", "−1"]}, "charge_transition_levels": [{"charges": "+1/−1", "eV": {"HSE06": 0.95, "HISS": 1.17, "TASK": 0.61, "r²SCAN": 0.64}, "against Si": {"in the gap": ["HSE06", "HISS", "TASK", "r²SCAN"]}, "in_HSE06": {"both_charges_can_be_the_lowest": true, "mass_weighted_distortion_angstrom_root_u": 4.7, "note": "The two charges differ in their bonds, so the distortion and any relaxation energy include that rebonding, which may have a barrier.", "from the edges of Si, eV": {"over_valence": 0.95, "under_conduction": 0.17}, "from the edges of amorphous Si₃N₄, eV": {"over_valence": 2.42, "under_conduction": 2.03}, "eV in a cell of twice the area": 0.95}}], "charge_states": [{"charge": "+1", "formation_energy_eV": {"HSE06": 0.07, "HISS": -0.11, "r²SCAN": 0.41}, "in_HSE06": {"net_spin_moment_mu_B": 0, "atoms": [{"atom": "H281", "bonds_angstrom": {"N265": 1.023}, "iao_charge": 0.3}], "new_bonds_angstrom": {"N265–H281": 1.02}, "largest_move_of_a_host_atom_angstrom": {"within 5 Å": 0.15, "beyond": 0.1}, "included_correction_for_periodic_images_eV": 0.11, "near_atoms_angstrom": {"H281": [0.0, 0.0, 0.0], "N265": [-0.32, 0.59, -0.77], "N279": [1.03, -1.46, 0.95], "Si183": [-1.83, -0.32, -1.18], "Si213": [1.65, 0.12, 1.53], "Si185": [-0.61, 2.21, -0.07], "Si198": [0.44, 0.03, -2.3], "N223": [-1.77, 1.5, 1.01], "N222": [2.4, 0.89, 0.09], "Si207": [1.21, -2.2, -0.57], "N242": [-2.04, -1.6, -0.03], "N275": [1.66, -1.06, -1.71], "N251": [0.41, 0.48, 2.76], "N257": [0.39, 2.57, 1.31], "N259": [-0.99, -0.84, -2.63], "Si188": [-0.67, 1.71, 2.33], "H126": [1.13, 2.95, -0.73]}}, "change of HSE06's formation energy in a cell of twice the area, eV": 0.0, "higher_forms_without_the_electronic_search": {"HSE06": [{"eV_higher": 0.17, "net_spin_moment_mu_B": 0, "new_bonds_angstrom": {"N279–H281": 1.04}}], "r²SCAN": [{"eV_higher": 0.16, "net_spin_moment_mu_B": 0, "new_bonds_angstrom": {"Si213–N257": 2.21, "N279–H281": 1.04}}, {"eV_higher": 0.19, "net_spin_moment_mu_B": 0, "new_bonds_angstrom": {"N242–H281": 1.04}}]}}, {"charge": "−1", "formation_energy_eV": {"HSE06": 1.98, "HISS": 2.23, "r²SCAN": 1.68}, "in_HSE06": {"net_spin_moment_mu_B": 0, "atoms": [{"atom": "H281", "bonds_angstrom": {"Si188": 1.574}, "iao_charge": -0.27}], "new_bonds_angstrom": {"Si188–H281": 1.57}, "largest_move_of_a_host_atom_angstrom": {"within 5 Å": 0.24, "beyond": 0.25}, "included_correction_for_periodic_images_eV": 0.11, "near_atoms_angstrom": {"N265": [-0.26, 0.66, -0.79], "Si183": [-1.72, -0.23, -1.02], "N279": [1.05, -1.49, 0.96], "Si213": [1.63, 0.11, 1.46], "Si185": [-0.62, 2.15, -0.06], "Si198": [0.43, 0.07, -2.22], "N223": [-1.85, 1.41, 0.9], "Si207": [1.16, -2.17, -0.58], "N222": [2.44, 0.89, 0.06], "N242": [-2.06, -1.61, 0.0], "N275": [1.67, -1.07, -1.74], "N251": [0.52, 0.52, 2.73], "N259": [-0.97, -0.85, -2.56], "N257": [0.24, 2.58, 1.36], "Si188": [-0.83, 1.52, 2.37], "H126": [1.13, 2.97, -0.68], "H281": [-1.71, 0.42, 3.08]}}, "change of HSE06's formation energy in a cell of twice the area, eV": -0.02, "higher_forms_without_the_electronic_search": {"r²SCAN": [{"eV_higher": 0.7, "net_spin_moment_mu_B": 0, "new_bonds_angstrom": {"Si183–H281": 1.47, "Si218–H281": 1.53}}, {"eV_higher": 0.84, "net_spin_moment_mu_B": 0, "new_bonds_angstrom": {"Si213–H281": 1.41}}, {"eV_higher": 1.05, "net_spin_moment_mu_B": 0, "new_bonds_angstrom": {"Si182–H281": 1.43}, "broken_bonds_angstrom": {"Si182–N252": 3.28}}, {"eV_higher": 1.27, "net_spin_moment_mu_B": 0, "new_bonds_angstrom": {"N129–Si181": 2.0, "Si176–H281": 1.42}, "broken_bonds_angstrom": {"Si176–N246": 3.07}}]}}], "charges_tried_and_not_held": {"r²SCAN": {"0": "an electron lay in the stack's own empty states, wholly or in part"}}, "agreement_of_the_functionals": {"formation_energies_of_one_sign": "1 of 2"}, "run_times": ["r²SCAN relaxation in our DFT code, 21 runs (280 to 281 atoms): 68 to 490 s each on 16 vCPUs (AMD EPYC, Intel Xeon, Intel Xeon 6975P-C).", "search of the defect's forms with the learned potential PET-MAD, 2 runs (281 atoms): 482 to 651 s each on 16 vCPUs (AMD EPYC, Intel Xeon).", "r²SCAN single point with a search for lower states in our DFT code, 3 runs (280 to 281 atoms): 126 to 605 s each on 16 vCPUs (AMD EPYC, Intel Xeon).", "r²SCAN rough single points on the proposed forms in our DFT code, 6 runs (281 atoms): 71 to 211 s each on 16 vCPUs (AMD EPYC, Intel Xeon).", "relaxations with a learned potential, and not DFT, 4 runs (281 atoms): 7 to 13 s each on one shared H100.", "HSE06 relaxation in our DFT code, 4 runs (280 to 281 atoms): 313 to 697 s each on 16 vCPUs (AMD EPYC, Intel Xeon).", "HSE06 single point with a search for lower states in our DFT code (280 atoms): 31 s on one H200.", "HSE06 single point with a search for lower states in our DFT code, 2 runs (281 atoms): 32 to 38 s each on one H100.", "HISS single point with a search for lower states in our DFT code, 2 runs (281 atoms): 609 to 813 s each on 32 vCPUs (AMD EPYC, Intel Xeon).", "HISS single point with a search for lower states in our DFT code (280 atoms): 64 s on one H200.", "TASK single point with a search for lower states in our DFT code, 3 runs (280 to 281 atoms): 109 to 297 s each on 16 vCPUs (AMD EPYC, Intel Xeon).", "HSE06 relaxation in our DFT code (560 atoms): 37 s on one H200.", "HSE06 relaxation in our DFT code, 2 runs (561 atoms): 658 to 1,040 s each on 60 vCPUs (AMD EPYC)."]}